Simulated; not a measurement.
{"formula": "Y2In2SeS3", "space_group": "P3m1", "property": "second-order optical susceptibility", "method": {"name": "r²SCAN perturbation theory to third order, for the electrons at low frequency with the ions held, on the structure from r²SCAN+rVV10", "program": "The DFT code, with our own scripts for the figures over directions", "known_error": "In our tests on CdTe, ZnGeP₂, GaAs and ZnO, whose gaps in r²SCAN are under 1.5 eV, the largest entries were 1.2, 1.2, 1.35 and 3.2 times those measured with infrared light (ZnO's by Zu et al., arXiv:2304.14532), and a smaller entry was far rougher."}, "notes": ["The response has local fields but no excitons, and keeps r²SCAN's own gap, which is about 1.1 eV on its k-mesh, though a mesh can miss the band edges.", "d is half of χ⁽²⁾, in Voigt's notation with x along a and z along c. Symmetry, and Kleinman's at low frequency, gives the entries that aren't listed, and all change sign in the inverted crystal.", "A powder's d is Kurtz and Perry's root mean square over orientations, which ignores phase matching. The largest d is a size, without its sign.", "Miller's ratio is the powder's d over the cube of the mean linear susceptibility."], "caution": "The crystal's structure or ground state is in some doubt; see the notes after the results.", "values": {"powder_d_pm_per_V": 7.24, "largest_d_with_pump_and_harmonic_polarised_alike_pm_per_V": 14.4, "light_polarised_for_that_d": "along c", "d_pm_per_V": {"d33": 14.4, "d22": 4.23, "d31": 1.28}, "refractive_indices_for_light_polarised": {"across c": 2.766, "along c": 2.911}, "miller_ratio_pm_per_V": 0.022}, "structure": {"cell": {"a": 3.983, "c": 15.096}, "sites": [["Y", "1a", 0, 0, 0], ["Y", "1a", 0, 0, 0.4925], ["In", "1b", "1/3", "2/3", 0.2438], ["In", "1c", "2/3", "1/3", 0.7508], ["Se", "1b", "1/3", "2/3", 0.6049], ["S", "1b", "1/3", "2/3", 0.9022], ["S", "1c", "2/3", "1/3", 0.1015], ["S", "1c", "2/3", "1/3", 0.3953]], "relaxed_in": "r²SCAN+rVV10", "starting_structure": "a calculated one from the Open Quantum Materials Database"}, "ground_state": {"method": "r²SCAN+rVV10", "program": "dft", "energy_above_hull_meV_per_atom": 87, "magnetic_order": "none"}, "notes_on_the_results": {"notes": ["The remaining notes are on the crystal's structure and ground state.", "At its size, the gap in r²SCAN+rVV10 is typically 20 to 40% too narrow, by our tests, and can be under half the real one."]}, "run_times": {"this_property": ["r²SCAN DFPT Raman tensors and χ⁽²⁾ with their ground state (8 atoms, 72 k-points, 300-point k-mesh for the density and further k-points of its own for the field's response): 3.1 min on 16 vCPUs (Intel Xeon)."]}}